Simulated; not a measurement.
{"formula": "MgZr2Ru5Si2", "space_group": "P4/mbm", "property": "plasma frequency and Fermi velocity", "method": {"name": "r²SCAN", "program": "The DFT code and BoltzTraP2 26.3.1", "known_error": "In our tests on 28 metals, its plasma frequencies missed the measured ones by 13% in the median and were mostly too high, most of all in the magnets Fe and FeSn, at 1.7 and 2.6 times the measured."}, "notes": ["BoltzTraP2 interpolated the bands from 1179 irreducible k-points. The sums over the Fermi surface are at 300 K, without spin–orbit coupling. The plasma frequency is Drude's, unscreened. All electrons are taken to have one mean free path λ, which isn't calculated. Correlations that make electrons heavier are left out."], "structure": {"cell": {"a": 9.721, "c": 3.239}, "sites": [["Mg", "2a", 0, 0, 0], ["Zr", "4g", 0.1733, 0.6733, 0], ["Ru", "2c", 0, 0.5, 0.5], ["Ru", "8j", 0.0681, 0.2112, 0.5], ["Si", "4g", 0.372, 0.872, 0]], "relaxed_in": "r²SCAN", "starting_structure": "a calculated one from the Alexandria database"}, "values": {"plasma_frequency_eV": 2.86, "rms_fermi_velocity_1e5_m_per_s": 3.22, "resistivity_times_mean_free_path_1e-16_ohm_m2": 22.0, "lowest_plasma_frequency_eV": 2.13, "highest_plasma_frequency_eV": 3.92, "resistivity_times_mean_free_path_along_best_axis_1e-16_ohm_m2": 13.3, "resistivity_times_mean_free_path_along_worst_axis_1e-16_ohm_m2": 32.9}, "ground_state": {"method": "r²SCAN", "program": "dft", "energy_above_hull_meV_per_atom": 34, "magnetic_order": "none"}, "notes_on_the_results": {"notes": ["The plasma frequency is 2.13 eV in the ab plane and 3.92 along c, with a root mean square of 2.86. On their own k-mesh, these sums have 0.46 states per eV and atom at the Fermi level.", "The resistivity times λ is 32.9 × 10⁻¹⁶ Ω m² in the ab plane and 13.3 along c, with a harmonic mean of 22.0."]}, "run_times": {"this_property": ["r²SCAN single point with band energies, 10 runs (20 atoms, 144 k-points): from 17 s (bands at 36 k-points) to 97 s (bands at 589 k-points) on 16 vCPUs (Intel Xeon), summing to 9.7 min.", "BoltzTraP2, band interpolation and Boltzmann transport, 5 runs (20 atoms): from 2 s (12 bands, 36 irreducible k-points) to 12 s (13 bands, 1,179 irreducible k-points) on 4 vCPUs (Intel Xeon), summing to 24 s.", "Together these used 2.6 vCPU-hours."]}}